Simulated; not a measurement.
{"formula": "CuN4H12I4", "space_group": "C2/m", "property": "Bader charges", "method": {"name": "r²SCAN+U+rVV10 (U = 3 eV on Cu), with Bader's analysis of the density", "program": "our DFT code", "known_error": "In our tests on over 100 crystals, our DFT code's and VASP's mean charges of an element differed by 0.01 e in the median, and by about 0.3 e at most, in perchlorates, where our DFT code's match a calculation with all the electrons."}, "notes": ["Sites are numbered by element in the order of the structure's list, and are given only where an element's atoms differ by 0.05 e or more.", "A Bader charge is not an oxidation state: in a salt it's usually smaller, and in an alloy it also counts how the atoms share the space.", "Our own script averages the atoms' charges, and gives any maximum of the density on a bond between two like atoms of a non-metal or metalloid to those atoms.", "The values leave out spin–orbit coupling.", "The remaining notes are on the crystal's structure and ground state.", "In our tests on ten oxides and oxychlorides of divalent Cu, the gap in r²SCAN with a U missed measured ones by 0.4 eV on average, and was from 1.0 too narrow to 0.4 too wide.", "With spin–orbit coupling a gap in r²SCAN+U+rVV10 is usually too narrow, so it needn't be nearer the real one than the gap without.", "r²SCAN+U+rVV10 can choose the wrong magnetic order, or give one to a crystal that really has none."], "caution": "The crystal's structure or ground state is in some doubt; see the notes after the results.", "structure": {"cell": {"a": 11.803, "b": 8.786, "c": 6.516, "beta": 111.76}, "sites": [["Cu", "2a", 0, 0, 0], ["N", "8j", 0.0931, 0.166, 0.2122], ["H", "8j", 0.036, 0.2514, 0.2192], ["H", "8j", 0.1357, 0.1288, 0.3708], ["H", "8j", 0.1586, 0.2151, 0.1668], ["I", "4i", 0.1987, 0, 0.7822], ["I", "4i", 0.4076, 0, 0.2828]], "relaxed_in": "r²SCAN+U+rVV10 (U = 3 eV on Cu)", "starting_structure": "a calculated one from the Materials Project"}, "values": {"mean_charges_e": {"Cu": 1.06, "N": -1.15, "H": 0.41, "I": -0.36}, "charges_of_unlike_sites_e": {"I1": -0.57, "I2": -0.16}, "mean_basin_volumes_Å3": {"Cu": 11.0, "N": 15.4, "H": 3.9, "I": 48.6}}, "ground_state": {"method": "r²SCAN+U+rVV10", "program": "our DFT code", "energy_above_hull_meV_per_atom": 65, "magnetic_order": "ferromagnetic", "kind_of_order_is_decided_in_this_method": false}, "notes_on_the_results": {"notes": ["The remaining notes are on the crystal's structure and ground state.", "The magnetic order is undecided, since the lowest states are too close to rank with confidence.", "The gap depends on the order: in r²SCAN+U+rVV10 and on the same k-points, another state, with opposed spins and no net moment, has a gap that is 0.07 eV wider."]}, "run_times": {"this_property": ["Our DFT code, r²SCAN+U+rVV10 single point with Bader charges (21 atoms, 150 k-points, spin-polarised): 31 s on 16 vCPUs (AMD EPYC)."]}}